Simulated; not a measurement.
{"formula": "AgScNpSe4", "space_group": "Imma", "property": "Bader charges", "method": {"name": "r²SCAN+rVV10, with Bader's analysis of the density", "program": "our DFT code", "known_error": "In our tests on over 100 crystals, our DFT code's and VASP's mean charges of an element differed by 0.01 e in the median, and by about 0.3 e at most, in perchlorates, where our DFT code's match a calculation with all the electrons."}, "notes": ["A Bader charge is not an oxidation state: in a salt it's usually smaller, and in an alloy it also counts how the atoms share the space.", "Our own script averages the atoms' charges, and gives any maximum of the density on a bond between two like atoms of a non-metal or metalloid to those atoms.", "The values leave out spin–orbit coupling.", "The remaining notes are on the crystal's structure and ground state.", "A partly filled 5f shell has several states in r²SCAN, and a calculation can end in one that is up to 0.1 eV per atom above the lowest, with another gap and another ranking of the magnetic orders.", "The ground state's moments on neptunium are the spins alone, without the orbital moments that spin–orbit coupling brings. The real moments on neptunium, and their order, may be quite different, or they may vanish.", "r²SCAN puts the filled 5f levels of neptunium too high and the empty ones too low, so the real gap may be much wider than r²SCAN's.", "r²SCAN+rVV10 can choose the wrong magnetic order, or give one to a crystal that really has none."], "structure": {"cell": {"a": 7.901, "b": 8.385, "c": 11.196}, "sites": [["Ag", "4e", 0, 0.25, 0.6461], ["Sc", "4c", 0.25, 0.25, 0.25], ["Np", "4a", 0, 0, 0], ["Se", "8h", 0, 0.0289, 0.2497], ["Se", "8i", 0.2412, 0.25, 0.0078]], "relaxed_in": "r²SCAN+rVV10", "starting_structure": "a calculated one from the Alexandria database"}, "values": {"mean_charges_e": {"Ag": 0.4, "Sc": 1.8, "Np": 1.91, "Se": -1.03}, "mean_basin_volumes_Å3": {"Ag": 23.9, "Sc": 10.8, "Np": 20.4, "Se": 32.6}}, "ground_state": {"method": "r²SCAN+rVV10", "program": "our DFT code", "energy_above_hull_meV_per_atom": 32, "magnetic_order": "antiferromagnetic"}, "run_times": {"this_property": ["Our DFT code, r²SCAN+rVV10 single point with Bader charges (28 atoms, 64 k-points, spin-polarised): 7.5 min on 16 vCPUs (Intel Xeon)."]}}